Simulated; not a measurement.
{"material": "amorphous Be₀.₈Ca₀.₂O₁ on 4H-SiC", "family": "amorphous insulators on GaN and silicon carbide", "design": {"channel": "4H-SiC", "host": "Be", "guest": "Ca", "share": 0.2, "nitrogen": 0}, "what": "one periodic stack of amorphous Be₀.₈Ca₀.₂O₁ and 4H-SiC(0001), with two interfaces", "formula": "Be52Ca13C120H24O77Si120", "method": "Quenched from the melt with the learned potential PET-MAD, and partly relaxed in r²SCAN with the channel's inner planes held. The barriers use this stack's line-up, HSE06 edges for the channel, and dielectric-dependent PBE0 edges for the vibrating glass. The channel is two mirrored halves, whose backs are capped with hydrogen and face each other across a gap.", "check_against_measurements": {"summary": "Barriers for holes were compared with 18 photoemission values from three groups, mostly of simple oxides on GaN. A change of insulator within one group's values was 0.63 eV off, against 1.03 eV for predicting no change, but among the metal oxides alone it was hardly better than predicting no change. Barriers for electrons failed the same check (1.6 eV off, no better than no change), and oxynitrides, the interface's own dipole and the other properties are unchecked.", "properties": {"barrier for holes": {"bar": "missed, with an error in a change of 0.63 eV, where 0.5 was allowed and predicting no change gives 1.03", "least_change_taken_as_resolved": "0.65 eV"}}, "failed": {"barrier for electrons": "an error in a change of 1.63 eV, against a bar of 0.50 and 1.60 for predicting no change"}}, "known_limit": "Against 12 measured cases on GaN and SiC, ten of this method's conduction edges were within about 0.8 eV, as often high as low. MgO's was about 3 eV too low, and that of an oxide of Al and Ti 1.5 eV too high. So a change in the barrier for electrons between insulators was no better than predicting none.", "caveats": ["By our own rule, a cell is partly crystallised if its cations' strongest Bragg peak is over half a perfect crystal's. Glassy ones have 0.15 to 0.4 of it, and some lie between.", "The hybrid's gaps of these glasses can miss those of real films by about 2 eV either way. Silica's is 9.9 eV against a measured 8.9 (Afanas'ev and Stesmans, 2000), and MgO's barriers on GaN are 2.3 eV for holes and 0.1 for electrons, against a measured 1.2 and 2.8 (Supardan and colleagues, 2019)."], "quench_ps": 14.1, "partly_crystallised": false, "strongest_bragg_peak_of_the_cations": 0.16, "barriers_ev": {"electrons": 1.4, "holes": 2.592}, "r2scan_gap_at_one_k_point_ev": 2.985, "largest_force_left_ev_angstrom": 0.091, "structure_from_learned_potential": {"lattice_angstrom": [[9.228, 5.328, 0.0], [-9.228, 5.328, 0.0], [0.0, 0.0, 45.143]], "sites_fractional": [["Si", 0.0042, 0.5059, 0.6074], ["Si", 0.1651, 0.8313, 0.6073], ["Si", 0.0011, 0.9994, 0.6077], ["Si", 0.1563, 0.3291, 0.6067], ["Si", 0.3325, 0.6715, 0.6058], ["Si", 0.331, 0.1694, 0.6078], ["Si", 0.5002, 0.5044, 0.6074], ["Si", 0.6613, 0.8326, 0.6066], ["Si", 0.5031, 0.0039, 0.6068], ["Si", 0.6714, 0.3375, 0.6081], ["Si", 0.8264, 0.6704, 0.6083], ["Si", 0.8326, 0.1689, 0.606], ["C", 0.1673, 0.6691, 0.5916], ["C", 0.3335, 0.0023, 0.5945], ["C", 0.1652, 0.1673, 0.5928], ["C", 0.3289, 0.499, 0.5944], ["C", 0.4994, 0.8371, 0.5921], ["C", 0.5011, 0.3354, 0.5948], ["C", 0.6633, 0.6686, 0.5921], ["C", 0.8329, 0.0001, 0.5943], ["C", 0.6668, 0.1698, 0.5928], ["C", 0.8341, 0.505, 0.5946], ["C", 0.9983, 0.8325, 0.5937], ["C", 0.9962, 0.3352, 0.5924], ["Si", 0.1665, 0.667, 0.5508], ["Si", 0.3332, 0.0002, 0.5518], ["Si", 0.1664, 0.1665, 0.5513], ["Si", 0.3324, 0.4996, 0.5517], ["Si", 0.4998, 0.834, 0.5508], ["Si", 0.5003, 0.3336, 0.552], ["Si", 0.6662, 0.667, 0.551], ["Si", 0.8334, 0.9997, 0.5517], ["Si", 0.6666, 0.1673, 0.5511], ["Si", 0.8335, 0.5011, 0.552], ["Si", 0.9995, 0.8328, 0.5517], ["Si", 0.9994, 0.3339, 0.551], ["C", 0.1667, 0.5, 0.5375], ["C", 0.3333, 0.8333, 0.5375], ["C", 0.1667, 1.0, 0.5375], ["C", 0.3333, 0.3333, 0.5375], ["C", 0.5, 0.6667, 0.5375], ["C", 0.5, 0.1667, 0.5375], ["C", 0.6667, 0.5, 0.5375], ["C", 0.8333, 0.8333, 0.5375], ["C", 0.6667, 1.0, 0.5375], ["C", 0.8333, 0.3333, 0.5375], ["C", 0.0, 0.6667, 0.5375], ["C", 0.0, 0.1667, 0.5375], ["Si", 0.1667, 0.5, 0.4955], ["Si", 0.3333, 0.8333, 0.4955], ["Si", 0.1667, 1.0, 0.4955], ["Si", 0.3333, 0.3333, 0.4955], ["Si", 0.5, 0.6667, 0.4955], ["Si", 0.5, 0.1667, 0.4955], ["Si", 0.6667, 0.5, 0.4955], ["Si", 0.8333, 0.8333, 0.4955], ["Si", 0.6667, 1.0, 0.4955], ["Si", 0.8333, 0.3333, 0.4955], ["Si", 0.0, 0.6667, 0.4955], ["Si", 0.0, 0.1667, 0.4955], ["C", 0.1667, 0.6667, 0.4815], ["C", 0.3333, 0.0, 0.4815], ["C", 0.1667, 0.1667, 0.4815], ["C", 0.3333, 0.5, 0.4815], ["C", 0.5, 0.8333, 0.4815], ["C", 0.5, 0.3333, 0.4815], ["C", 0.6667, 0.6667, 0.4815], ["C", 0.8333, 0.0, 0.4815], ["C", 0.6667, 0.1667, 0.4815], ["C", 0.8333, 0.5, 0.4815], ["C", 0.0, 0.8333, 0.4815], ["C", 0.0, 0.3333, 0.4815], ["Si", 0.1667, 0.6667, 0.4397], ["Si", 0.3333, 0.0, 0.4397], ["Si", 0.1667, 0.1667, 0.4397], ["Si", 0.3333, 0.5, 0.4397], ["Si", 0.5, 0.8333, 0.4397], ["Si", 0.5, 0.3333, 0.4397], ["Si", 0.6667, 0.6667, 0.4397], ["Si", 0.8333, 0.0, 0.4397], ["Si", 0.6667, 0.1667, 0.4397], ["Si", 0.8333, 0.5, 0.4397], ["Si", 0.0, 0.8333, 0.4397], ["Si", 0.0, 0.3333, 0.4397], ["C", 1.0, 0.5, 0.4259], ["C", 0.1667, 0.8333, 0.4259], ["C", 0.0, 0.0, 0.4259], ["C", 0.1667, 0.3333, 0.4259], ["C", 0.3333, 0.6667, 0.4259], ["C", 0.3333, 0.1667, 0.4259], ["C", 0.5, 0.5, 0.4259], ["C", 0.6667, 0.8333, 0.4259], ["C", 0.5, 1.0, 0.4259], ["C", 0.6667, 0.3333, 0.4259], ["C", 0.8333, 0.6667, 0.4259], ["C", 0.8333, 0.1667, 0.4259], ["Si", 1.0, 0.5, 0.384], ["Si", 0.1667, 0.8333, 0.384], ["Si", 0.0, 0.0, 0.384], ["Si", 0.1667, 0.3333, 0.384], ["Si", 0.3333, 0.6667, 0.384], ["Si", 0.3333, 0.1667, 0.384], ["Si", 0.5, 0.5, 0.384], ["Si", 0.6667, 0.8333, 0.384], ["Si", 0.5, 1.0, 0.384], ["Si", 0.6667, 0.3333, 0.384], ["Si", 0.8333, 0.6667, 0.384], ["Si", 0.8333, 0.1667, 0.384], ["C", 0.1667, 0.6667, 0.37], ["C", 0.3333, 0.0, 0.37], ["C", 0.1667, 0.1667, 0.37], ["C", 0.3333, 0.5, 0.37], ["C", 0.5, 0.8333, 0.37], ["C", 0.5, 0.3333, 0.37], ["C", 0.6667, 0.6667, 0.37], ["C", 0.8333, 0.0, 0.37], ["C", 0.6667, 0.1667, 0.37], ["C", 0.8333, 0.5, 0.37], ["C", 0.0, 0.8333, 0.37], ["C", 0.0, 0.3333, 0.37], ["H", 0.1667, 0.6667, 0.3463], ["H", 0.3333, 0.0, 0.3463], ["H", 0.1667, 0.1667, 0.3463], ["H", 0.3333, 0.5, 0.3463], ["H", 0.5, 0.8333, 0.3463], ["H", 0.5, 0.3333, 0.3463], ["H", 0.6667, 0.6667, 0.3463], ["H", 0.8333, 0.0, 0.3463], ["H", 0.6667, 0.1667, 0.3463], ["H", 0.8333, 0.5, 0.3463], ["H", 0.0, 0.8333, 0.3463], ["H", 0.0, 0.3333, 0.3463], ["Si", 0.0027, 0.502, 0.0003], ["Si", 0.1707, 0.8376, 0.0023], ["Si", 0.0054, 0.999, 0.9996], ["Si", 0.1652, 0.3362, 0.9981], ["Si", 0.3335, 0.6733, 0.9994], ["Si", 0.3371, 0.1624, 0.998], ["Si", 0.4984, 0.4957, 0.0013], ["Si", 0.6722, 0.8294, 0.9991], ["Si", 0.5027, 0.9995, 0.9999], ["Si", 0.6682, 0.3371, 0.9987], ["Si", 0.8449, 0.6725, 0.0023], ["Si", 0.8391, 0.1718, 0.0002], ["C", 0.1674, 0.6685, 0.0145], ["C", 0.3387, 0.0008, 0.015], ["C", 0.1709, 0.1699, 0.0119], ["C", 0.3332, 0.5028, 0.0126], ["C", 0.5065, 0.8342, 0.013], ["C", 0.5006, 0.3307, 0.0138], ["C", 0.6701, 0.6645, 0.0138], ["C", 0.8362, 0.0002, 0.0124], ["C", 0.6692, 0.1694, 0.0125], ["C", 0.8353, 0.5007, 0.0138], ["C", 0.0053, 0.8375, 0.0162], ["C", 0.0032, 0.3359, 0.0147], ["Si", 0.1668, 0.6667, 0.056], ["Si", 0.3345, 0.0006, 0.0561], ["Si", 0.1676, 0.1675, 0.0548], ["Si", 0.3325, 0.5002, 0.0552], ["Si", 0.5013, 0.8335, 0.0554], ["Si", 0.4998, 0.3322, 0.0556], ["Si", 0.6671, 0.6664, 0.0559], ["Si", 0.8337, 1.0, 0.0553], ["Si", 0.6668, 0.1675, 0.0552], ["Si", 0.8334, 0.4997, 0.0558], ["Si", 0.001, 0.8344, 0.0569], ["Si", 0.0009, 0.3338, 0.0559], ["C", 0.1667, 0.5, 0.0696], ["C", 0.3333, 0.8333, 0.0696], ["C", 0.1667, 1.0, 0.0696], ["C", 0.3333, 0.3333, 0.0696], ["C", 0.5, 0.6667, 0.0696], ["C", 0.5, 0.1667, 0.0696], ["C", 0.6667, 0.5, 0.0696], ["C", 0.8333, 0.8333, 0.0696], ["C", 0.6667, 1.0, 0.0696], ["C", 0.8333, 0.3333, 0.0696], ["C", 0.0, 0.6667, 0.0696], ["C", 0.0, 0.1667, 0.0696], ["Si", 0.1667, 0.5, 0.1116], ["Si", 0.3333, 0.8333, 0.1116], ["Si", 0.1667, 1.0, 0.1116], ["Si", 0.3333, 0.3333, 0.1116], ["Si", 0.5, 0.6667, 0.1116], ["Si", 0.5, 0.1667, 0.1116], ["Si", 0.6667, 0.5, 0.1116], ["Si", 0.8333, 0.8333, 0.1116], ["Si", 0.6667, 1.0, 0.1116], ["Si", 0.8333, 0.3333, 0.1116], ["Si", 0.0, 0.6667, 0.1116], ["Si", 0.0, 0.1667, 0.1116], ["C", 0.1667, 0.6667, 0.1255], ["C", 0.3333, 0.0, 0.1255], ["C", 0.1667, 0.1667, 0.1255], ["C", 0.3333, 0.5, 0.1255], ["C", 0.5, 0.8333, 0.1255], ["C", 0.5, 0.3333, 0.1255], ["C", 0.6667, 0.6667, 0.1255], ["C", 0.8333, 0.0, 0.1255], ["C", 0.6667, 0.1667, 0.1255], ["C", 0.8333, 0.5, 0.1255], ["C", 0.0, 0.8333, 0.1255], ["C", 0.0, 0.3333, 0.1255], ["Si", 0.1667, 0.6667, 0.1673], ["Si", 0.3333, 0.0, 0.1673], ["Si", 0.1667, 0.1667, 0.1673], ["Si", 0.3333, 0.5, 0.1673], ["Si", 0.5, 0.8333, 0.1673], ["Si", 0.5, 0.3333, 0.1673], ["Si", 0.6667, 0.6667, 0.1673], ["Si", 0.8333, 0.0, 0.1673], ["Si", 0.6667, 0.1667, 0.1673], ["Si", 0.8333, 0.5, 0.1673], ["Si", 0.0, 0.8333, 0.1673], ["Si", 0.0, 0.3333, 0.1673], ["C", 1.0, 0.5, 0.1812], ["C", 0.1667, 0.8333, 0.1812], ["C", 0.0, 0.0, 0.1812], ["C", 0.1667, 0.3333, 0.1812], ["C", 0.3333, 0.6667, 0.1812], ["C", 0.3333, 0.1667, 0.1812], ["C", 0.5, 0.5, 0.1812], ["C", 0.6667, 0.8333, 0.1812], ["C", 0.5, 1.0, 0.1812], ["C", 0.6667, 0.3333, 0.1812], ["C", 0.8333, 0.6667, 0.1812], ["C", 0.8333, 0.1667, 0.1812], ["Si", 1.0, 0.5, 0.2231], ["Si", 0.1667, 0.8333, 0.2231], ["Si", 0.0, 0.0, 0.2231], ["Si", 0.1667, 0.3333, 0.2231], ["Si", 0.3333, 0.6667, 0.2231], ["Si", 0.3333, 0.1667, 0.2231], ["Si", 0.5, 0.5, 0.2231], ["Si", 0.6667, 0.8333, 0.2231], ["Si", 0.5, 1.0, 0.2231], ["Si", 0.6667, 0.3333, 0.2231], ["Si", 0.8333, 0.6667, 0.2231], ["Si", 0.8333, 0.1667, 0.2231], ["C", 0.1667, 0.6667, 0.2371], ["C", 0.3333, 0.0, 0.2371], ["C", 0.1667, 0.1667, 0.2371], ["C", 0.3333, 0.5, 0.2371], ["C", 0.5, 0.8333, 0.2371], ["C", 0.5, 0.3333, 0.2371], ["C", 0.6667, 0.6667, 0.2371], ["C", 0.8333, 0.0, 0.2371], ["C", 0.6667, 0.1667, 0.2371], ["C", 0.8333, 0.5, 0.2371], ["C", 0.0, 0.8333, 0.2371], ["C", 0.0, 0.3333, 0.2371], ["H", 0.1667, 0.6667, 0.2608], ["H", 0.3333, 0.0, 0.2608], ["H", 0.1667, 0.1667, 0.2608], ["H", 0.3333, 0.5, 0.2608], ["H", 0.5, 0.8333, 0.2608], ["H", 0.5, 0.3333, 0.2608], ["H", 0.6667, 0.6667, 0.2608], ["H", 0.8333, 0.0, 0.2608], ["H", 0.6667, 0.1667, 0.2608], ["H", 0.8333, 0.5, 0.2608], ["H", 0.0, 0.8333, 0.2608], ["H", 0.0, 0.3333, 0.2608], ["Be", 0.6816, 0.3434, 0.8641], ["O", 0.9067, 0.7686, 0.8586], ["Ca", 0.4829, 0.7907, 0.8718], ["O", 0.5024, 0.0926, 0.7333], ["Be", 0.6001, 0.811, 0.702], ["Be", 0.2849, 0.462, 0.7788], ["O", 0.6905, 0.58, 0.9274], ["O", 0.4984, 0.7527, 0.8197], ["Be", 0.1528, 0.5498, 0.8765], ["O", 0.8709, 0.6987, 0.9659], ["Be", 0.2241, 0.3201, 0.8273], ["O", 0.4994, 0.4779, 0.8845], ["Be", 0.6083, 0.4511, 0.9502], ["O", 0.7222, 0.2318, 0.8754], ["O", 0.1734, 0.6551, 0.6902], ["O", 0.5002, 0.7902, 0.9212], ["Ca", 0.3339, 0.7838, 0.7875], ["O", 0.2391, 0.5576, 0.7613], ["Ca", 0.9833, 0.7622, 0.678], ["O", 0.0418, 0.823, 0.9159], ["Be", 0.8199, 0.9791, 0.8846], ["Be", 0.5687, 0.525, 0.7704], ["Be", 0.5284, 0.2796, 0.782], ["Be", 0.0374, 0.8559, 0.9499], ["Be", 0.5169, 0.5399, 0.7135], ["Ca", 0.0034, 0.129, 0.9305], ["Ca", 0.9648, 0.3987, 0.8141], ["O", 0.7922, 0.8693, 0.8104], ["O", 0.4903, 0.989, 0.9633], ["O", 0.999, 0.4936, 0.9642], ["O", 0.1246, 0.3054, 0.6425], ["O", 0.2602, 0.9375, 0.7688], ["O", 0.626, 0.681, 0.692], ["O", 0.1616, 0.3283, 0.7971], ["O", 0.6306, 0.8127, 0.6428], ["Be", 0.354, 0.2972, 0.7376], ["O", 0.7083, 0.888, 0.7276], ["O", 0.1527, 0.7316, 0.8222], ["Be", 0.7038, 0.9988, 0.7494], ["O", 0.3877, 0.2301, 0.7641], ["Be", 0.2167, 0.4534, 0.731], ["O", 0.0399, 0.4277, 0.7258], ["O", 0.3366, 0.699, 0.642], ["O", 0.8952, 0.7893, 0.7209], ["O", 0.1728, 0.0331, 0.6918], ["Ca", 0.3624, 0.5447, 0.9341], ["Be", 0.4037, 0.834, 0.9405], ["O", 0.0304, 0.4238, 0.8607], ["O", 0.1645, 0.8146, 0.6433], ["Ca", 0.9994, 0.0316, 0.7194], ["Ca", 0.4136, 0.1134, 0.69], ["Be", 0.5236, 0.4538, 0.8496], ["O", 0.8586, 0.5446, 0.8244], ["O", 0.3415, 0.5429, 0.708], ["O", 0.9918, 0.0115, 0.8873], ["O", 0.627, 0.9623, 0.7802], ["O", 0.0343, 0.5255, 0.6427], ["Be", 0.7348, 0.7481, 0.723], ["O", 0.9771, 0.7892, 0.7866], ["Ca", 0.3172, 0.3766, 0.672], ["Be", 0.6799, 0.1617, 0.6561], ["O", 0.1464, 0.3446, 0.9615], ["Be", 0.6534, 0.5356, 0.8954], ["O", 0.7612, 0.182, 0.8182], ["O", 0.3327, 0.912, 0.9211], ["O", 0.8578, 0.1944, 0.9644], ["Be", 0.0831, 0.52, 0.7556], ["O", 0.5103, 0.5207, 0.6434], ["Be", 0.653, 0.87, 0.9321], ["Be", 0.64, 0.1029, 0.7961], ["Be", 0.9316, 0.3044, 0.8827], ["O", 0.6848, 0.2153, 0.6894], ["O", 0.4979, 0.4831, 0.965], ["Be", 0.9216, 0.259, 0.7183], ["O", 0.6853, 0.3227, 0.6445], ["O", 0.897, 0.148, 0.8657], ["O", 0.3296, 0.6921, 0.9638], ["Be", 0.4914, 0.599, 0.8174], ["Be", 0.1468, 0.7741, 0.854], ["O", 0.667, 0.3543, 0.9618], ["Be", 0.6462, 0.6704, 0.6568], ["Be", 0.694, 0.4902, 0.8166], ["O", 0.7988, 0.6784, 0.6439], ["O", 0.6851, 0.8056, 0.9619], ["O", 0.4448, 0.5262, 0.7857], ["O", 0.1944, 0.9261, 0.8684], ["Be", 0.9236, 0.8988, 0.7925], ["O", 0.0166, 0.9995, 0.6437], ["O", 0.8751, 0.5065, 0.6952], ["Be", 0.7446, 0.7035, 0.9503], ["Be", 0.7602, 0.3771, 0.6772], ["Be", 0.0272, 0.5235, 0.6994], ["O", 0.9778, 0.2054, 0.6934], ["O", 0.2939, 0.5518, 0.8861], ["Be", 0.3289, 0.6749, 0.6962], ["Be", 0.0291, 0.1188, 0.8617], ["Be", 0.6544, 0.1577, 0.722], ["O", 0.9993, 0.5589, 0.7757], ["O", 0.3433, 0.1393, 0.9625], ["Be", 0.1437, 0.2105, 0.7732], ["O", 0.1715, 0.8558, 0.9663], ["Ca", 0.9395, 0.5752, 0.9213], ["Be", 0.3671, 0.4802, 0.872], ["Be", 0.4936, 0.8361, 0.6553], ["O", 0.5137, 0.134, 0.7927], ["O", 0.4725, 0.8207, 0.69], ["O", 0.9539, 0.3346, 0.9167], ["Be", 0.003, 0.669, 0.8032], ["O", 0.5311, 0.0085, 0.6439], ["Ca", 0.693, 0.1656, 0.9278], ["O", 0.6391, 0.5978, 0.8315], ["O", 0.7076, 0.8465, 0.8668], ["Be", 0.9778, 0.2223, 0.6604], ["O", 0.6286, 0.6026, 0.7414], ["O", 0.7678, 0.0021, 0.9166], ["O", 0.8295, 0.1737, 0.643], ["O", 0.0548, 0.0397, 0.7735], ["O", 0.5633, 0.3333, 0.8419], ["O", 0.3154, 0.1675, 0.6444], ["Be", 0.0201, 0.8821, 0.8825], ["Be", 0.1963, 0.847, 0.9005], ["O", 0.7626, 0.4973, 0.8803], ["Be", 0.7678, 0.7806, 0.843], ["O", 0.167, 0.1799, 0.8437], ["Be", 0.8543, 0.6098, 0.8549], ["Be", 0.163, 0.0598, 0.6595], ["O", 0.209, 0.3039, 0.7434], ["Be", 0.7738, 0.1646, 0.8506], ["Ca", 0.3277, 0.102, 0.8351], ["Be", 0.3275, 0.9908, 0.9507], ["Be", 0.1152, 0.9214, 0.7731], ["Be", 0.1752, 0.6714, 0.6544], ["Be", 0.9923, 0.3538, 0.9507], ["O", 0.3692, 0.4513, 0.8386], ["Ca", 0.8413, 0.59, 0.747], ["O", 0.7875, 0.1626, 0.7385], ["O", 0.6451, 0.4422, 0.7834], ["O", 0.1424, 0.6865, 0.8834], ["O", 0.4478, 0.3656, 0.7099], ["Be", 0.4058, 0.0783, 0.7612], ["O", 0.0086, 0.9797, 0.9636], ["Be", 0.6466, 0.8649, 0.8044]]}, "structure_after_r2scan": {"lattice_angstrom": [[9.228, 5.328, 0.0], [-9.228, 5.328, 0.0], [0.0, 0.0, 45.143]], "sites_fractional": [["Si", 0.0025, 0.5046, 0.6075], ["Si", 0.1651, 0.8309, 0.6073], ["Si", 0.0004, 0.998, 0.6079], ["Si", 0.1564, 0.328, 0.6074], ["Si", 0.3308, 0.6691, 0.6055], ["Si", 0.3301, 0.1665, 0.6077], ["Si", 0.4988, 0.5022, 0.6074], ["Si", 0.6603, 0.831, 0.6064], ["Si", 0.5018, 0.002, 0.6063], ["Si", 0.6701, 0.3355, 0.6079], ["Si", 0.8246, 0.6683, 0.6081], ["Si", 0.8322, 0.1674, 0.6061], ["C", 0.166, 0.6679, 0.5917], ["C", 0.3328, 0.0007, 0.5942], ["C", 0.1646, 0.1663, 0.593], ["C", 0.3282, 0.4976, 0.5945], ["C", 0.4982, 0.8351, 0.592], ["C", 0.5, 0.3336, 0.5949], ["C", 0.662, 0.667, 0.5921], ["C", 0.8321, 0.9987, 0.5944], ["C", 0.6663, 0.1681, 0.5928], ["C", 0.8329, 0.5035, 0.5945], ["C", 0.9974, 0.8311, 0.5939], ["C", 0.9963, 0.3345, 0.5928], ["Si", 0.1663, 0.6668, 0.5508], ["Si", 0.3331, 0.9999, 0.5517], ["Si", 0.1663, 0.1665, 0.5515], ["Si", 0.332, 0.4991, 0.5518], ["Si", 0.4996, 0.8336, 0.5508], ["Si", 0.5001, 0.3333, 0.552], ["Si", 0.666, 0.6667, 0.551], ["Si", 0.8333, 0.9994, 0.5517], ["Si", 0.6666, 0.167, 0.5511], ["Si", 0.8334, 0.5009, 0.552], ["Si", 0.9994, 0.8325, 0.5518], ["Si", 0.9994, 0.3337, 0.5513], ["C", 0.1667, 0.5, 0.5375], ["C", 0.3333, 0.8333, 0.5375], ["C", 0.1667, 1.0, 0.5375], ["C", 0.3333, 0.3333, 0.5375], ["C", 0.5, 0.6667, 0.5375], ["C", 0.5, 0.1667, 0.5375], ["C", 0.6667, 0.5, 0.5375], ["C", 0.8333, 0.8333, 0.5375], ["C", 0.6667, 1.0, 0.5375], ["C", 0.8333, 0.3333, 0.5375], ["C", 0.0, 0.6667, 0.5375], ["C", 0.0, 0.1667, 0.5375], ["Si", 0.1667, 0.5, 0.4955], ["Si", 0.3333, 0.8333, 0.4955], ["Si", 0.1667, 1.0, 0.4955], ["Si", 0.3333, 0.3333, 0.4955], ["Si", 0.5, 0.6667, 0.4955], ["Si", 0.5, 0.1667, 0.4955], ["Si", 0.6667, 0.5, 0.4955], ["Si", 0.8333, 0.8333, 0.4955], ["Si", 0.6667, 1.0, 0.4955], ["Si", 0.8333, 0.3333, 0.4955], ["Si", 0.0, 0.6667, 0.4955], ["Si", 0.0, 0.1667, 0.4955], ["C", 0.1667, 0.6667, 0.4815], ["C", 0.3333, 0.0, 0.4815], ["C", 0.1667, 0.1667, 0.4815], ["C", 0.3333, 0.5, 0.4815], ["C", 0.5, 0.8333, 0.4815], ["C", 0.5, 0.3333, 0.4815], ["C", 0.6667, 0.6667, 0.4815], ["C", 0.8333, 0.0, 0.4815], ["C", 0.6667, 0.1667, 0.4815], ["C", 0.8333, 0.5, 0.4815], ["C", 0.0, 0.8333, 0.4815], ["C", 0.0, 0.3333, 0.4815], ["Si", 0.1667, 0.6667, 0.4397], ["Si", 0.3333, 0.0, 0.4397], ["Si", 0.1667, 0.1667, 0.4397], ["Si", 0.3333, 0.5, 0.4397], ["Si", 0.5, 0.8333, 0.4397], ["Si", 0.5, 0.3333, 0.4397], ["Si", 0.6667, 0.6667, 0.4397], ["Si", 0.8333, 0.0, 0.4397], ["Si", 0.6667, 0.1667, 0.4397], ["Si", 0.8333, 0.5, 0.4397], ["Si", 0.0, 0.8333, 0.4397], ["Si", 0.0, 0.3333, 0.4397], ["C", 1.0, 0.5, 0.4259], ["C", 0.1667, 0.8333, 0.4259], ["C", 0.0, 0.0, 0.4259], ["C", 0.1667, 0.3333, 0.4259], ["C", 0.3333, 0.6667, 0.4259], ["C", 0.3333, 0.1667, 0.4259], ["C", 0.5, 0.5, 0.4259], ["C", 0.6667, 0.8333, 0.4259], ["C", 0.5, 1.0, 0.4259], ["C", 0.6667, 0.3333, 0.4259], ["C", 0.8333, 0.6667, 0.4259], ["C", 0.8333, 0.1667, 0.4259], ["Si", 1.0, 0.5, 0.384], ["Si", 0.1667, 0.8333, 0.384], ["Si", 0.0, 0.0, 0.384], ["Si", 0.1667, 0.3333, 0.384], ["Si", 0.3333, 0.6667, 0.384], ["Si", 0.3333, 0.1667, 0.384], ["Si", 0.5, 0.5, 0.384], ["Si", 0.6667, 0.8333, 0.384], ["Si", 0.5, 1.0, 0.384], ["Si", 0.6667, 0.3333, 0.384], ["Si", 0.8333, 0.6667, 0.384], ["Si", 0.8333, 0.1667, 0.384], ["C", 0.1667, 0.6667, 0.37], ["C", 0.3333, 0.0, 0.37], ["C", 0.1667, 0.1667, 0.37], ["C", 0.3333, 0.5, 0.37], ["C", 0.5, 0.8333, 0.37], ["C", 0.5, 0.3333, 0.37], ["C", 0.6667, 0.6667, 0.37], ["C", 0.8333, 0.0, 0.37], ["C", 0.6667, 0.1667, 0.37], ["C", 0.8333, 0.5, 0.37], ["C", 0.0, 0.8333, 0.37], ["C", 0.0, 0.3333, 0.37], ["H", 0.1667, 0.6667, 0.3463], ["H", 0.3333, 0.0, 0.3463], ["H", 0.1667, 0.1667, 0.3463], ["H", 0.3333, 0.5, 0.3463], ["H", 0.5, 0.8333, 0.3463], ["H", 0.5, 0.3333, 0.3463], ["H", 0.6667, 0.6667, 0.3463], ["H", 0.8333, 0.0, 0.3463], ["H", 0.6667, 0.1667, 0.3463], ["H", 0.8333, 0.5, 0.3463], ["H", 0.0, 0.8333, 0.3463], ["H", 0.0, 0.3333, 0.3463], ["Si", 0.0012, 0.5001, 0.0002], ["Si", 0.1686, 0.8354, 0.0024], ["Si", 0.0033, 0.997, 0.9998], ["Si", 0.1645, 0.3343, 0.9981], ["Si", 0.3318, 0.6714, 0.9994], ["Si", 0.3354, 0.1608, 0.9977], ["Si", 0.4984, 0.4948, 0.0012], ["Si", 0.6704, 0.8273, 0.9994], ["Si", 0.5006, 0.9974, 0.9997], ["Si", 0.6673, 0.335, 0.9987], ["Si", 0.8427, 0.6702, 0.0026], ["Si", 0.8382, 0.1704, 0.9998], ["C", 0.166, 0.6668, 0.0144], ["C", 0.3372, 0.9994, 0.0149], ["C", 0.1696, 0.1682, 0.0118], ["C", 0.3329, 0.5014, 0.0123], ["C", 0.5049, 0.8326, 0.0129], ["C", 0.4993, 0.3292, 0.0136], ["C", 0.6688, 0.6631, 0.0141], ["C", 0.8347, 0.999, 0.0124], ["C", 0.668, 0.1674, 0.0122], ["C", 0.8343, 0.499, 0.0138], ["C", 0.0034, 0.8354, 0.0163], ["C", 0.0022, 0.3344, 0.0146], ["Si", 0.1663, 0.6663, 0.0559], ["Si", 0.3343, 0.0003, 0.056], ["Si", 0.1675, 0.1672, 0.0547], ["Si", 0.3324, 0.4999, 0.0551], ["Si", 0.5011, 0.8332, 0.0553], ["Si", 0.4995, 0.3317, 0.0555], ["Si", 0.6669, 0.6661, 0.056], ["Si", 0.8334, 0.9998, 0.0552], ["Si", 0.6665, 0.167, 0.0551], ["Si", 0.8332, 0.4993, 0.0558], ["Si", 0.0007, 0.834, 0.0569], ["Si", 0.0007, 0.3336, 0.0558], ["C", 0.1667, 0.5, 0.0696], ["C", 0.3333, 0.8333, 0.0696], ["C", 0.1667, 1.0, 0.0696], ["C", 0.3333, 0.3333, 0.0696], ["C", 0.5, 0.6667, 0.0696], ["C", 0.5, 0.1667, 0.0696], ["C", 0.6667, 0.5, 0.0696], ["C", 0.8333, 0.8333, 0.0696], ["C", 0.6667, 1.0, 0.0696], ["C", 0.8333, 0.3333, 0.0696], ["C", 0.0, 0.6667, 0.0696], ["C", 0.0, 0.1667, 0.0696], ["Si", 0.1667, 0.5, 0.1116], ["Si", 0.3333, 0.8333, 0.1116], ["Si", 0.1667, 1.0, 0.1116], ["Si", 0.3333, 0.3333, 0.1116], ["Si", 0.5, 0.6667, 0.1116], ["Si", 0.5, 0.1667, 0.1116], ["Si", 0.6667, 0.5, 0.1116], ["Si", 0.8333, 0.8333, 0.1116], ["Si", 0.6667, 1.0, 0.1116], ["Si", 0.8333, 0.3333, 0.1116], ["Si", 0.0, 0.6667, 0.1116], ["Si", 0.0, 0.1667, 0.1116], ["C", 0.1667, 0.6667, 0.1255], ["C", 0.3333, 0.0, 0.1255], ["C", 0.1667, 0.1667, 0.1255], ["C", 0.3333, 0.5, 0.1255], ["C", 0.5, 0.8333, 0.1255], ["C", 0.5, 0.3333, 0.1255], ["C", 0.6667, 0.6667, 0.1255], ["C", 0.8333, 0.0, 0.1255], ["C", 0.6667, 0.1667, 0.1255], ["C", 0.8333, 0.5, 0.1255], ["C", 0.0, 0.8333, 0.1255], ["C", 0.0, 0.3333, 0.1255], ["Si", 0.1667, 0.6667, 0.1673], ["Si", 0.3333, 0.0, 0.1673], ["Si", 0.1667, 0.1667, 0.1673], ["Si", 0.3333, 0.5, 0.1673], ["Si", 0.5, 0.8333, 0.1673], ["Si", 0.5, 0.3333, 0.1673], ["Si", 0.6667, 0.6667, 0.1673], ["Si", 0.8333, 0.0, 0.1673], ["Si", 0.6667, 0.1667, 0.1673], ["Si", 0.8333, 0.5, 0.1673], ["Si", 0.0, 0.8333, 0.1673], ["Si", 0.0, 0.3333, 0.1673], ["C", 1.0, 0.5, 0.1812], ["C", 0.1667, 0.8333, 0.1812], ["C", 0.0, 0.0, 0.1812], ["C", 0.1667, 0.3333, 0.1812], ["C", 0.3333, 0.6667, 0.1812], ["C", 0.3333, 0.1667, 0.1812], ["C", 0.5, 0.5, 0.1812], ["C", 0.6667, 0.8333, 0.1812], ["C", 0.5, 1.0, 0.1812], ["C", 0.6667, 0.3333, 0.1812], ["C", 0.8333, 0.6667, 0.1812], ["C", 0.8333, 0.1667, 0.1812], ["Si", 1.0, 0.5, 0.2231], ["Si", 0.1667, 0.8333, 0.2231], ["Si", 0.0, 0.0, 0.2231], ["Si", 0.1667, 0.3333, 0.2231], ["Si", 0.3333, 0.6667, 0.2231], ["Si", 0.3333, 0.1667, 0.2231], ["Si", 0.5, 0.5, 0.2231], ["Si", 0.6667, 0.8333, 0.2231], ["Si", 0.5, 1.0, 0.2231], ["Si", 0.6667, 0.3333, 0.2231], ["Si", 0.8333, 0.6667, 0.2231], ["Si", 0.8333, 0.1667, 0.2231], ["C", 0.1667, 0.6667, 0.2371], ["C", 0.3333, 0.0, 0.2371], ["C", 0.1667, 0.1667, 0.2371], ["C", 0.3333, 0.5, 0.2371], ["C", 0.5, 0.8333, 0.2371], ["C", 0.5, 0.3333, 0.2371], ["C", 0.6667, 0.6667, 0.2371], ["C", 0.8333, 0.0, 0.2371], ["C", 0.6667, 0.1667, 0.2371], ["C", 0.8333, 0.5, 0.2371], ["C", 0.0, 0.8333, 0.2371], ["C", 0.0, 0.3333, 0.2371], ["H", 0.1667, 0.6667, 0.2608], ["H", 0.3333, 0.0, 0.2608], ["H", 0.1667, 0.1667, 0.2608], ["H", 0.3333, 0.5, 0.2608], ["H", 0.5, 0.8333, 0.2608], ["H", 0.5, 0.3333, 0.2608], ["H", 0.6667, 0.6667, 0.2608], ["H", 0.8333, 0.0, 0.2608], ["H", 0.6667, 0.1667, 0.2608], ["H", 0.8333, 0.5, 0.2608], ["H", 0.0, 0.8333, 0.2608], ["H", 0.0, 0.3333, 0.2608], ["Be", 0.6347, 0.3022, 0.8651], ["O", 0.8814, 0.7443, 0.8619], ["Ca", 0.4811, 0.8068, 0.873], ["O", 0.4872, 0.073, 0.7318], ["Be", 0.5956, 0.8133, 0.701], ["Be", 0.2752, 0.4568, 0.7795], ["O", 0.6908, 0.5729, 0.9266], ["O", 0.4944, 0.7495, 0.8205], ["Be", 0.1538, 0.5495, 0.8766], ["O", 0.8661, 0.6938, 0.966], ["Be", 0.2097, 0.3182, 0.8288], ["O", 0.4913, 0.4759, 0.885], ["Be", 0.6059, 0.445, 0.9498], ["O", 0.6599, 0.1784, 0.8756], ["O", 0.1691, 0.6581, 0.6903], ["O", 0.4984, 0.7919, 0.9218], ["Ca", 0.3278, 0.7734, 0.7886], ["O", 0.2275, 0.548, 0.7611], ["Ca", 0.9756, 0.7587, 0.6771], ["O", 0.0312, 0.8148, 0.9167], ["Be", 0.8115, 0.9721, 0.8863], ["Be", 0.5603, 0.5281, 0.77], ["Be", 0.5258, 0.2804, 0.7823], ["Be", 0.0293, 0.8482, 0.9508], ["Be", 0.5107, 0.5464, 0.7145], ["Ca", 0.0008, 0.1236, 0.9313], ["Ca", 0.9567, 0.3903, 0.8144], ["O", 0.7878, 0.8586, 0.8118], ["O", 0.4855, 0.9858, 0.963], ["O", 0.9963, 0.49, 0.964], ["O", 0.1276, 0.3051, 0.6435], ["O", 0.2611, 0.9354, 0.7721], ["O", 0.6207, 0.6826, 0.6919], ["O", 0.1544, 0.3221, 0.7971], ["O", 0.6269, 0.8092, 0.6426], ["Be", 0.3517, 0.2925, 0.738], ["O", 0.7038, 0.8926, 0.7263], ["O", 0.1418, 0.7133, 0.8227], ["Be", 0.6994, 0.999, 0.7493], ["O", 0.3829, 0.2245, 0.7648], ["Be", 0.2087, 0.4452, 0.7304], ["O", 0.0339, 0.4222, 0.7245], ["O", 0.3333, 0.6967, 0.6419], ["O", 0.8898, 0.788, 0.7203], ["O", 0.1708, 0.0192, 0.6914], ["Ca", 0.3616, 0.544, 0.9344], ["Be", 0.3984, 0.8306, 0.9409], ["O", 0.049, 0.4156, 0.8593], ["O", 0.1686, 0.8187, 0.6437], ["Ca", 0.0054, 0.0308, 0.7197], ["Ca", 0.3839, 0.0176, 0.6868], ["Be", 0.504, 0.4353, 0.8497], ["O", 0.8507, 0.5397, 0.8242], ["O", 0.3341, 0.5399, 0.7078], ["O", 0.9797, 1.0, 0.8871], ["O", 0.6306, 0.9596, 0.7809], ["O", 0.0315, 0.5274, 0.6429], ["Be", 0.731, 0.7532, 0.7229], ["O", 0.9741, 0.7837, 0.7874], ["Ca", 0.3259, 0.3608, 0.6725], ["Be", 0.6786, 0.1613, 0.6556], ["O", 0.1463, 0.3421, 0.9613], ["Be", 0.6438, 0.5211, 0.895], ["O", 0.7571, 0.1746, 0.8204], ["O", 0.3223, 0.9033, 0.9208], ["O", 0.8579, 0.1936, 0.964], ["Be", 0.0721, 0.5112, 0.7548], ["O", 0.5078, 0.5173, 0.6435], ["Be", 0.6493, 0.8662, 0.9334], ["Be", 0.6436, 0.1014, 0.7964], ["Be", 0.9618, 0.3041, 0.8827], ["O", 0.6777, 0.2084, 0.6891], ["O", 0.5018, 0.4855, 0.9648], ["Be", 0.9126, 0.2526, 0.7177], ["O", 0.6845, 0.3191, 0.6441], ["O", 0.8877, 0.146, 0.8682], ["O", 0.3256, 0.6888, 0.9638], ["Be", 0.4804, 0.592, 0.8183], ["Be", 0.1316, 0.7578, 0.8545], ["O", 0.6656, 0.3499, 0.9616], ["Be", 0.6419, 0.6674, 0.6566], ["Be", 0.7028, 0.5146, 0.813], ["O", 0.795, 0.676, 0.6437], ["O", 0.6803, 0.7989, 0.9622], ["O", 0.435, 0.523, 0.7861], ["O", 0.1749, 0.9088, 0.8684], ["Be", 0.9197, 0.8924, 0.7935], ["O", 0.0155, 0.9972, 0.644], ["O", 0.8678, 0.5013, 0.6951], ["Be", 0.7376, 0.6948, 0.9503], ["Be", 0.7498, 0.3706, 0.6772], ["Be", 0.0216, 0.5204, 0.6985], ["O", 0.9698, 0.1944, 0.6938], ["O", 0.2988, 0.5661, 0.8869], ["Be", 0.3213, 0.6692, 0.6956], ["Be", 0.0149, 0.1085, 0.8619], ["Be", 0.6427, 0.1531, 0.7216], ["O", 0.9854, 0.5482, 0.7747], ["O", 0.3403, 0.1375, 0.9621], ["Be", 0.1397, 0.2045, 0.7737], ["O", 0.1674, 0.8533, 0.9665], ["Ca", 0.927, 0.5652, 0.9222], ["Be", 0.3665, 0.4899, 0.8724], ["Be", 0.4908, 0.8303, 0.6542], ["O", 0.5265, 0.1405, 0.79], ["O", 0.4641, 0.8205, 0.6893], ["O", 0.961, 0.3349, 0.9158], ["Be", 0.9961, 0.6595, 0.8028], ["O", 0.5277, 0.0042, 0.6436], ["Ca", 0.6864, 0.1586, 0.9276], ["O", 0.6261, 0.5828, 0.8317], ["O", 0.6994, 0.8454, 0.8673], ["Be", 0.9772, 0.2167, 0.6606], ["O", 0.6251, 0.6154, 0.7425], ["O", 0.7656, 0.9973, 0.9181], ["O", 0.8289, 0.1711, 0.6431], ["O", 0.052, 0.0334, 0.7748], ["O", 0.5136, 0.2962, 0.8454], ["O", 0.3145, 0.1585, 0.6443], ["Be", 0.0031, 0.8663, 0.8836], ["Be", 0.1822, 0.8361, 0.9012], ["O", 0.7383, 0.4638, 0.8794], ["Be", 0.7588, 0.7736, 0.8451], ["O", 0.1516, 0.1747, 0.8441], ["Be", 0.8334, 0.5865, 0.8559], ["Be", 0.1631, 0.0521, 0.6592], ["O", 0.201, 0.2933, 0.743], ["Be", 0.7549, 0.1517, 0.8534], ["Ca", 0.3047, 0.0892, 0.8359], ["Be", 0.3204, 0.9861, 0.9506], ["Be", 0.1138, 0.9171, 0.7747], ["Be", 0.1726, 0.6705, 0.6541], ["Be", 0.9938, 0.3518, 0.9508], ["O", 0.3569, 0.4504, 0.8394], ["Ca", 0.8289, 0.5814, 0.7448], ["O", 0.7784, 0.164, 0.7387], ["O", 0.6398, 0.4463, 0.7825], ["O", 0.1196, 0.6697, 0.8841], ["O", 0.4524, 0.3788, 0.7129], ["Be", 0.4061, 0.0749, 0.7615], ["O", 0.0041, 0.9753, 0.9639], ["Be", 0.6444, 0.8598, 0.8053]]}, "definitions": "The barrier for holes is the channel's valence edge less the insulator's, and that for electrons is the insulator's conduction edge less the channel's. By our own rule, the glass's valence edge passes over one filled level for every 20 anions, which in oxides usually puts it 0.2 to 0.7 eV under the highest, and with nitrogen can put it further. Its conduction edge passes over up to as many empty levels that are spread over fewer than ten atoms.", "run_times": ["r²SCAN and HSE06 on the channel's crystal (8 atoms): 8 s on 16 vCPUs (Intel Xeon).", "melt, quench and vibrations of the glass with PET-MAD, 6 runs (140 atoms): 3,259 to 3,613 s each on 4 vCPUs (AMD EPYC).", "r²SCAN relaxation of the glass in the DFT code, 6 runs (140 atoms): 120 to 426 s each on 16 vCPUs (AMD EPYC, Intel Xeon).", "levels of the glass in the DFT code, once with HSE06 and twice with dielectric-dependent PBE0, 6 runs (140 atoms): 151 to 317 s each on 16 vCPUs (AMD EPYC, Intel Xeon).", "melt and quench of the insulator on the channel with PET-MAD, 10 runs (310 atoms): 1,096 to 2,112 s each on 16 vCPUs (AMD EPYC, Intel Xeon).", "r²SCAN relaxation of the stack in the DFT code, 10 runs (406 atoms): 136 to 424 s each on 16 vCPUs (AMD EPYC, Intel Xeon)."]}